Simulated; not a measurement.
{"formula": "ZnAl2Te3Se", "space_group": "P1", "property": "dielectric response", "method": {"name": "r²SCAN perturbation theory for the field, and r²SCAN+rVV10 finite displacements for the vibrations, at 0 K", "program": "dft", "known_error": "In our tests against measurements, in r²SCAN, electronic permittivities of main-group and closed-shell compounds were typically 4% too high (65 crystals), and static ones under 20 were 4% off (85, mostly measured at room temperature)."}, "notes": ["The indices and the reflectance, at normal incidence, hold well below the gap and above the vibrations, and the polarisability is by Clausius and Mossotti's relation. A single permittivity is a mean over directions, and the single index and the reflectance follow from the mean electronic permittivity. The principal indices are listed lowest first, and the birefringence is their spread.", "Tensors have x along a and y in the plane of a and b, and a Born tensor is that of the atom at its site's listed position, with a row for each direction of the field. An element's sites are numbered in the structure's order.", "The listed frequencies are harmonic, at Γ and transverse, with each degenerate set given once. Stability away from Γ wasn't calculated.", "The static permittivity is for a cell that keeps its shape, so it leaves out any part from a piezoelectric strain.", "The values leave out spin–orbit coupling.", "The remaining notes are on the crystal's structure and ground state.", "The gap in r²SCAN+rVV10 is typically 20 to 30% too narrow, by our tests.", "With spin–orbit coupling a gap in r²SCAN+rVV10 is usually too narrow, so it needn't be nearer the real one than the gap without."], "values": {"static_permittivity": 9.43, "electronic_permittivity": 7.0, "ionic_permittivity": 2.43, "refractive_index": 2.65, "principal_refractive_indices": [2.624, 2.641, 2.67], "birefringence": 0.047, "reflectance_below_the_gap": 0.204, "electronic_polarisability_Å3_per_formula_unit": 32.0, "static_permittivity_tensor": [[9.4, -0.03, 0.02], [-0.03, 9.37, 0.03], [0.02, 0.03, 9.52]], "electronic_permittivity_tensor": [[7.0, -0.01, -0.08], [-0.01, 6.96, 0.09], [-0.08, 0.09, 7.03]], "born_charges_e": [{"site": "Zn", "mean": 2.06, "tensor": [[2.14, -0.27, 0], [0.27, 2.22, 0.02], [-0.04, -0.06, 1.84]]}, {"site": "Al1", "mean": 2.44, "tensor": [[2.22, -0.06, -0.01], [0.03, 2.21, 0], [-0.01, 0.01, 2.87]]}, {"site": "Al2", "mean": 2.43, "tensor": [[2.57, 0.46, -0.02], [-0.48, 2.47, 0.01], [0.09, 0.03, 2.26]]}, {"site": "Te1", "mean": -1.64, "tensor": [[-1.57, 0.4, 0.31], [0.46, -1.69, 0.52], [0.29, 0.39, -1.66]]}, {"site": "Te2", "mean": -1.61, "tensor": [[-1.53, 0.38, -0.45], [0.47, -1.69, -0.46], [-0.4, -0.38, -1.62]]}, {"site": "Te3", "mean": -1.59, "tensor": [[-1.7, -0.45, -0.37], [-0.38, -1.52, 0.24], [-0.42, 0.43, -1.56]]}, {"site": "Se", "mean": -2.09, "tensor": [[-2.14, -0.47, 0.53], [-0.38, -2.0, -0.34], [0.5, -0.41, -2.14]]}], "infrared_active_frequencies_cm-1": [66, 70, 85, 92, 99, 107, 118, 146, 165, 170, 172, 192, 282, 299, 308, 328, 334, 350], "permittivity_that_each_adds": [0.06, 0.11, 0.01, 0.02, 0.01, 0.06, 0.04, 0.02, 0.06, 0.21, 0.26, 0.18, 0.48, 0.27, 0.14, 0.21, 0.23, 0.07], "other_optical_frequencies_cm-1": [], "highest_polar_longitudinal_frequency_cm-1": 361}, "structure": {"cell": {"a": 5.896, "b": 5.9, "c": 7.099, "alpha": 114.45, "beta": 113.51, "gamma": 90.85}, "sites": [["Zn", "1a", 0, 0, 0], ["Al", "1a", 0.247, 0.719, 0.4838], ["Al", "1a", 0.4812, 0.4803, 0.0031], ["Te", "1a", 0.0933, 0.5858, 0.7297], ["Te", "1a", 0.6203, 0.1213, 0.7288], ["Te", "1a", 0.8624, 0.8787, 0.2656], ["Se", "1a", 0.3747, 0.3641, 0.2517]], "relaxed_in": "r²SCAN+rVV10", "starting_structure": "a calculated one from the Open Quantum Materials Database"}, "ground_state": {"method": "r²SCAN+rVV10", "program": "dft", "energy_above_hull_meV_per_atom": 13, "magnetic_order": "none"}, "notes_on_the_results": {"notes": ["Of the 2.43 that the ions add to the mean permittivity, 0.48 comes from the vibration at 282 cm⁻¹ (kinetic energy 83% Al and 15% Te), 0.27 from that at 299 cm⁻¹ (86% Al and 13% Te) and 0.26 from that at 172 cm⁻¹ (63% Zn and 32% Te). The lowest vibration that adds 0.1 or more is at 70 cm⁻¹ (61% Te, 19% Zn and 16% Se), and adds 0.11. The polar vibrations' mean frequency, weighted by what each adds and taken over inverse squares, is 181 cm⁻¹. That leaves out those under 70 cm⁻¹, which together add only 0.06.", "The lowest optical vibration's kinetic energy is 66% Te and 21% Zn, and the highest one's 89% Al."]}, "run_times": {"this_property": ["r²SCAN+rVV10 finite-difference Γ-point phonons with their ground state (7 atoms, 96 k-points): 2.0 min on 16 vCPUs (AMD EPYC).", "r²SCAN DFPT permittivity and Born charges with their ground state (7 atoms, 96 k-points, 180-point k-mesh for the density and further k-points of its own for the field's response): 51 s on 16 vCPUs (AMD EPYC).", "Together these used 46 vCPU-minutes."]}}